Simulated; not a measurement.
{"formula": "V3W3Al", "space_group": "P-1", "property": "electric field gradients and quadrupole couplings", "method": {"name": "r²SCAN", "program": "dft", "known_error": "In our tests on 74 crystals, none a known magnet or with a U, 83 quadrupole couplings lay typically 10% from the measured ones, but small ones can be far off, and in four salts with nearly degenerate d orbitals Fe's Mössbauer splittings were mostly 1.6 to 3 times too large."}, "notes": ["The gradients are for atoms at rest. Vzz is the tensor's principal value of largest size. A coupling is the size of eQVzz/h, for the isotope's tabulated quadrupole moment Q (Stone, IAEA, INDC(NDS)-0833, 2021). A site's number counts its element's sites in the structure's order.", "Spin–orbit coupling is left out, which can move the gradients at and beside W. In our tests it moved some heavy elements' by next to nothing, and Bi's in Bi₂Se₃ by over half.", "We haven't compared a gradient at W1, W2 and W3 with measurement, so the known error doesn't cover it.", "The gradients are those of the magnetic state, whose order, uneven filling of the orbitals or slight distortion can give a site a gradient or an asymmetry that the structure's symmetry forbids. Where it makes a site's atoms differ, the largest is given. An NQR line leaves out the hyperfine field of that order, which would split it."], "caution": "Some of these results are doubtful; see the notes after them.", "structure": {"cell": {"a": 5.091, "b": 6.738, "c": 6.745, "alpha": 99.08, "beta": 101.98, "gamma": 110.57}, "sites": [["V", "2i", 0.0839, 0.4662, 0.3215], ["V", "2i", 0.2135, 0.4005, 0.961], ["V", "2i", 0.3415, 0.8109, 0.108], ["W", "2i", 0.0915, 0.9686, 0.8297], ["W", "2i", 0.2117, 0.8915, 0.4577], ["W", "2i", 0.3563, 0.324, 0.6083], ["Al", "2i", 0.4989, 0.2447, 0.2401]], "relaxed_in": "r²SCAN", "starting_structure": "a calculated one from the Alexandria database"}, "values": {"sites": {"V1": {"Vzz_1e21_V_per_m2": -2.12, "asymmetry": 0.6, "isotope": "51V", "quadrupole_coupling_size_MHz": 2.67, "highest_NQR_line_MHz": 0.55}, "V2": {"Vzz_1e21_V_per_m2": -2.85, "asymmetry": 0.72, "isotope": "51V", "quadrupole_coupling_size_MHz": 3.58, "highest_NQR_line_MHz": 0.725}, "V3": {"Vzz_1e21_V_per_m2": 2.23, "asymmetry": 0.86, "isotope": "51V", "quadrupole_coupling_size_MHz": 2.81, "highest_NQR_line_MHz": 0.554}, "W1": {"Vzz_1e21_V_per_m2": 11.3, "asymmetry": 0.76}, "W2": {"Vzz_1e21_V_per_m2": 10.8, "asymmetry": 0.34}, "W3": {"Vzz_1e21_V_per_m2": 7.32, "asymmetry": 0.57}, "Al": {"Vzz_1e21_V_per_m2": -0.23, "asymmetry": 0.67, "Vzz_axis": "at 52° to its shortest bond (to V)", "isotope": "27Al", "quadrupole_coupling_size_MHz": 0.825, "highest_NQR_line_MHz": 0.231}}}, "ground_state": {"method": "r²SCAN", "program": "dft", "energy_above_hull_meV_per_atom": 111, "magnetic_order": "antiferromagnetic", "kind_of_order_is_decided_in_this_method": false}, "notes_on_the_results": {"notes": ["By Löwdin's projections, Al's p orbital along the axis of Vzz holds 0.92 electrons, and the two across it 0.91 each on average. These counts move charge from anions to cations, so they compare only between sites with like neighbours, and to about 0.03 electron. In our tests an imbalance of under 0.2 electron followed the gradient poorly.", "At V1, V2, V3, W1, W2 and W3, a coarser mesh of k-points may change the gradient by up to a quarter, or by 0.04 × 10²¹ V/m² where it is small.", "Where the asymmetry is near 1, Vzz's sign and axis say little.", "The remaining notes are on the crystal's structure and ground state.", "The magnetic order is undecided, since the lowest states are too close to rank with confidence. DFT often gives a metal weak moments that the real one lacks, so this one's may not be real."]}, "run_times": {"this_property": ["r²SCAN single point with electric field gradients, 2 runs (14 atoms, spin-polarised): 10 min (480 k-points) and 17 min (1,040 k-points) on 16 vCPUs (Intel Xeon).", "r²SCAN single point (14 atoms, 480 k-points, spin-polarised): 9.1 min on 16 vCPUs (Intel Xeon).", "Together these used 9.6 vCPU-hours."]}}